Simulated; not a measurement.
{"formula": "BaPd5Ga2", "space_group": "Immm", "property": "optical response and colour of a metal", "method": {"name": "r²SCAN", "program": "dft", "known_error": "In our tests on 21 metals, its reflectance near 633 nm missed the measured one by 4 percentage points in the median, but by 19 to 28 in copper, TiN and AuAl₂, and in an earlier test by 38 in VN."}, "notes": ["The spectrum is that of independent particles, without local fields or spin–orbit coupling. The free electrons' damping isn't calculated, but taken as 0.1 eV. The transitions between bands are smeared by 0.1 eV, and their lifetimes, which would smooth peaks and dips, are left out.", "A reflectance is a flat surface's at normal incidence, and the colour is that of its mirror reflection in daylight. They and ε are means over polarisations. The film is free-standing and has that mean ε, and the sunlight is AM1.5G. The sphere is far smaller than the wavelength, and a value for a range is a mean over photon energy.", "The lowest plasmon is taken as the first energy at which ε₁ rises through zero with an ε₂ under 2, or under 5 if that zero is sharp."], "structure": {"cell": {"a": 4.039, "b": 7.116, "c": 10.317}, "sites": [["Ba", "2a", 0, 0, 0], ["Pd", "2d", 0.5, 0, 0.5], ["Pd", "8l", 0, 0.1927, 0.3498], ["Ga", "4j", 0.5, 0, 0.2664]], "relaxed_in": "r²SCAN", "starting_structure": "a calculated one from the Alexandria database"}, "values": {"unscreened_plasma_energy_of_free_electrons_eV": 3.95, "least_unscreened_plasma_energy_over_polarisations_eV": 3.29, "polarisation_of_plasmon_and_onset": "along b", "lowest_plasmon_eV": null, "interband_onset_eV": null, "reflectance_percent": {"450 nm": 58, "550 nm": 55, "633 nm": 58, "650 nm": 58}, "permittivity_at_633_nm": {"ε1": -1.6, "ε2": 24}, "interband_ε2": {"0.5 eV": 35, "0.75 eV": 33, "1 eV": 25, "1.25 eV": 24, "1.5 eV": 22, "2 eV": 22, "3 eV": 12, "5 eV": 4.0}, "plasmonic_quality_−ε1/ε2_at_633_nm": 0.07, "colour_CIELAB": {"L*": 80, "a*": 2, "b*": -2, "C*": 3}, "sunlight_absorbed_by_an_opaque_piece_percent": 42, "daylight_through_a_10_nm_film_percent": 21, "width_of_hyperbolic_range_eV": 0.0, "absorption_of_a_small_sphere_in_water_um2_per_um3": {"400 to 700 nm": 15, "700 to 1350 nm": 5.3}, "mean_interband_ε2_from_800_to_2500_nm": 28}, "ground_state": {"method": "r²SCAN", "program": "dft", "energy_above_hull_meV_per_atom": 27, "magnetic_order": "none"}, "notes_on_the_results": {"notes": ["The free electrons' plasma energy is 3.95 eV (3.6 along a, 4.8 along b and 3.3 along c). The plasmon is given for light polarised along b, where the crystal conducts best. That polarisation's ε₁ first rises through zero at 1.33 eV, but with an ε₂ of 15 that is too damped to count as a plasmon. That polarisation has no plasmon up to 24 eV.", "Up to 8 eV, the mean ε₂ of the transitions between bands has a local peak of 41 at 0.6 eV. For light polarised along b, the ε₂ of the transitions between bands is already over 1 at 0.3 eV, the lowest energy that is looked at, so no onset is given.", "At 633 nm, by axis, ε is −1.9 + 26i along a, 2.1 + 25i along b and −4.8 + 20i along c. Depending on the polarisation, it reflects 59% along a, 56% along b and 59% along c, a contrast of 3 points.", "The absorption of a small sphere of it in water has no strong, clear peak between 0.5 and 5 eV, but rises to 107 μm² per μm³ by 5 eV. The sphere's plasmon needs ε₁ near −3.5 and a small ε₂.", "From 0.51 eV to 1.32 eV, ε₁ is negative for one polarisation and positive for another, and that is the widest of several such stretches. But to count as hyperbolic it has to be larger in size than ε₂ in both, and no such range is 0.05 eV wide. Within that stretch it comes nearest at 1.12 eV, where ε is 11 + 27i along a, −10 + 17i along b and 8.3 + 28i along c."]}, "run_times": {"this_property": ["r²SCAN single point with independent-particle optics (8 atoms, 432 k-points, 216-point k-mesh for the optics, 139 bands, k·p interpolation between the k-points): 91 s on 4 vCPUs (AMD EPYC)."]}}